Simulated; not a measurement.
{"formula": "Co3O4", "space_group": "Fd-3m", "property": "the elastic constants, and the bulk, shear and Young's moduli", "method": {"name": "small strains, starting from the crystal as relaxed in rev-vdW-DF2", "program": "VASP 6.6.1", "run_in": "rev-vdW-DF2", "as_run": ["VASP strained the relaxed crystal, in rev-vdW-DF2."], "in_general": "The cell is strained slightly along each independent direction, its atoms are relaxed, and the elastic constants are read from the stresses, in the ground state's own method and magnetic order. The moduli are Hill's means for a dense polycrystal at 0 K. They say how a perfect crystal gives at first, and nothing of when it yields or breaks. Our DFT code, VASP or ABINIT gives the forces and stresses, and our own scripts fit the constants to them. Outside our DFT code they also relax the atoms, and they correct VASP's stress for its cutoff."}, "notes": ["VASP strained the relaxed crystal, in rev-vdW-DF2."], "structure": {"origin_choice": 2, "cell": {"a": 8.056}, "sites": [["Co", "8a", 0.125, 0.125, 0.125], ["Co", "16d", 0.5, 0.5, 0.5], ["O", "32e", 0.2626, 0.2626, 0.2626]], "relaxed_in": "rev-vdW-DF2", "starting_structure": "a measured one from the Crystallography Open Database"}, "values": {"bulk_modulus_in_GPa": 215, "shear_modulus_in_GPa": 82, "Young's_modulus_in_GPa": 217}, "notes_on_the_results": {"notes": ["Elastic constants in GPa (atoms relaxed under strains of about 1%): C₁₁ = 309, C₁₂ = 168, C₄₄ = 90.0.", "A polycrystal, by Hill's mean: bulk modulus 215 GPa, shear modulus 81.6 GPa, Young's modulus 217 GPa, Poisson's ratio 0.33."]}, "run_times": {"this_calculation": ["The learned potential PET-OMat, finite-difference Hessian to precondition DFT's relaxation, 3 runs (14 atoms): 11 to 12 s each on 4 vCPUs (AMD EPYC), summing to 35 s.", "VASP, rev-vdW-DF2 relaxation in a fixed cell for the elastic constants, 3 runs (14 atoms, 10×10×10 k-mesh, spin-polarised): from 8.4 min (2 steps) to 64 min (5 steps) on 16 vCPUs (AMD EPYC), summing to 1.9 h.", "Together these used 31 vCPU-hours."]}}